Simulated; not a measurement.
{"title": "The residual resistivity of Rh (fcc) with C between the sites, 2.9 for each 100 of all its sites", "composition, at.%": {"Rh": 97.2, "C": 2.8}, "the perfect crystal": "Rh (fcc), Fm-3m (225)", "series": ["The residual resistivity of Rh (fcc) with C between the sites", "The residual resistivity of Rh (fcc) with defects, about 3 for each 100 of all the crystal's sites", "The residual resistivity of conductors with C between the sites, about 3 for each 100 of all the crystal's sites"], "method": "The Kubo–Greenwood formula, summed by our own script on the levels and velocities of plane-wave PAW DFT in VASP 6.6.1, in r²SCAN, PBEsol and LDA, all on structures that PBEsol relaxed at 520 eV on 2×2×2 k-points. Each method has one self-consistent run on each cell, on 8 other inequivalent k-points, at 400 eV, with a Gaussian smearing of 0.1 eV and the PBE PAW datasets C and Rh. The runs have no spin, and no moments were tried. A periodic cell conducts perfectly by itself, so each one's conductivity, as a mean over directions, was summed with an added scattering rate η of 0.1 to 0.5 eV (a Lorentzian's half width), and fitted to 1/(ρ + aη) + cη. The result is the cells' mean ρ, and the extrapolation is our own. The atoms are at rest, so it leaves out phonons, as well as grain boundaries, surfaces, spin–orbit coupling and localisation beyond the cell.", "structures found by": "Three supercells of different shapes each had 208 Rh sites. In each, 6 C atoms were put at random, but at least 2.45 Å apart, on images of one place. That place is the lowest that the learned potential PET-MAD found for a lone one, by relaxing it from 3 holes and points between neighbours. Each cell was shaken and relaxed on PET-MAD, and PBEsol then relaxed its atoms and its cell. The disorder is frozen in, and wasn't annealed. We didn't calculate whether the crystal would hold so much, or would hold it in this form, so a real film may instead have other defects, clusters or a second phase.", "our tests": "We compared about 680 of our results with about 3 defects for each 100 sites, in PBEsol, with the dilute limit by another method and program, which they needn't match exactly. In hosts with ample carriers, about 530 defects with no spin gave a median of 0.99 times that limit, with four fifths between 0.78 and 1.22 times, and all between 0.3 and 2.5. Another 70 weak scatterers, whose limit is under 5 µΩ·cm, gave 0.8 to 2.3 times, and 34 that were run with spin 0.2 to 1.9. In semimetals and other hosts with few carriers, 46 gave 0.1 to 3.3 times. That leaves out the cases that we call unresolved and ten whose guests lay in another place, and no larger amount was compared. The functionals share these errors, so their spread is no bound on them.", "lab check": "This method narrowly passed its lab check on crystals. r²SCAN (or PBEsol, for three with moments) was off by a factor of 1.32 on average, where our limit for passing is 1.35, against the measured residual resistivities of 21 crystals with 2 to 26% of vacancies or solutes. It gave 0.6 to 1.3 times the measured value, but 3.5 times for one nitride whose perfect crystal is unstable. It put in the right order all ten pairs that differ only in amount, and whose measured values differ by over 20%. None had interstitials or exchanged atoms, and none was of NiAl, TiN, Ru, Mo, Rh or Ir.", "results": {"r²SCAN": {"the residual resistivity, in µΩ·cm": 5.1, "the same from each cell alone, µΩ·cm": [4.9, 4.8, 5.5], "the same from η of 0.2 to 0.6 eV, µΩ·cm": 5.7, "the same for the perfect crystal, which should give zero, µΩ·cm": 0.3, "states at the Fermi level, per eV and atom": 1.2, "the perfect crystal's states there": 1.1}, "PBEsol": {"the residual resistivity, in µΩ·cm": 5.3, "the same from each cell alone, µΩ·cm": [5.1, 5.1, 5.7], "the same from η of 0.2 to 0.6 eV, µΩ·cm": 6.0, "the same for the perfect crystal, which should give zero, µΩ·cm": 0.3, "states at the Fermi level, per eV and atom": 1.3, "the perfect crystal's states there": 1.2}, "LDA": {"the residual resistivity, in µΩ·cm": 5.3, "the same from each cell alone, µΩ·cm": [5.1, 5.1, 5.7], "the same from η of 0.2 to 0.6 eV, µΩ·cm": 6.0, "the same for the perfect crystal, which should give zero, µΩ·cm": 0.3, "states at the Fermi level, per eV and atom": 1.3, "the perfect crystal's states there": 1.2}}, "the methods' range, as % of their mean": 4, "the resistivity over the number of defects for each 100 of all the sites, µΩ·cm": {"r²SCAN": 1.8, "PBEsol": 1.8, "LDA": 1.8}, "each element's rough share of the states at the Fermi level within the atoms' spheres, in r²SCAN, %": {"Rh": 100, "C": 0}, "the relaxed cells, in PBEsol": {"density, g/cm³": 12.5, "the perfect crystal's density, g/cm³": 12.7, "swelling over the perfect crystal with as many sites, % by volume (unsure by 0.5 points or more)": 1.8, "a guest's mean number of host atoms within 1.25 times its distance from the second nearest": {"Rh": 6.0}, "the largest principal strain of any cell against the perfect crystal, at equal volumes, % (unsure by up to 2 points)": 0.1, "rms move of the atoms from their sites, Å": 0.05, "shortest and typical distance from an atom of the first element to the nearest of the second, Å": {"C–C": [2.86, 4.59], "C–Rh": [1.94, 1.98], "Rh–Rh": [2.58, 2.63]}}, "the first cell": {"vectors, Å": [[3.798, -9.485, 9.487], [3.794, -7.601, -11.396], [13.287, 5.695, 0.006]], "atoms, Å": [["C", 13.27, 0.01, -3.79], ["C", 17.09, -3.81, -3.81], ["C", 7.6, -11.39, -5.7], ["C", 11.39, -3.8, -9.5], ["C", 5.7, -7.6, 7.59], ["C", 5.7, -9.49, 1.89], ["Rh", 17.07, -3.81, -9.49], ["Rh", 17.07, -5.72, -7.62], ["Rh", 17.07, -7.63, -5.71], ["Rh", 15.18, -11.38, -3.81], ["Rh", 17.07, -9.5, -3.81], ["Rh", 18.96, -7.63, -3.77], ["Rh", 15.18, -13.29, -2.0], ["Rh", 17.1, -11.37, -1.93], ["Rh", 18.97, -9.51, -1.88], ["Rh", 11.39, -5.8, -9.5], ["Rh", 13.38, -3.81, -9.5], ["Rh", 15.18, -1.9, -9.49], ["Rh", 9.52, -9.47, -7.63], ["Rh", 11.4, -7.6, -7.59], ["Rh", 13.31, -5.73, -7.58], ["Rh", 15.17, -3.81, -7.6], ["Rh", 9.6, -11.38, -5.72], ["Rh", 11.4, -9.48, -5.7], ["Rh", 13.29, -7.61, -5.7], ["Rh", 15.16, -5.73, -5.72], ["Rh", 17.08, -3.8, -5.81], ["Rh", 9.52, -13.21, -3.78], ["Rh", 11.41, -11.38, -3.8], ["Rh", 13.29, -9.49, -3.81], ["Rh", 15.16, -7.61, -3.8], ["Rh", 17.07, -5.81, -3.79], ["Rh", 9.49, -15.19, -1.81], ["Rh", 11.42, -13.26, -1.89], ["Rh", 13.27, -11.36, -1.93], ["Rh", 15.18, -9.49, -1.91], ["Rh", 17.07, -7.62, -1.89], ["Rh", 15.18, -11.29, 0.0], ["Rh", 17.09, -9.5, 0.0], ["Rh", 18.98, -7.61, 0.0], ["Rh", 5.69, -7.61, -9.5], ["Rh", 7.6, -5.71, -9.49], ["Rh", 9.39, -3.8, -9.48], ["Rh", 5.68, -9.47, -7.64], ["Rh", 7.6, -7.59, -7.61], ["Rh", 9.47, -5.73, -7.57], ["Rh", 11.38, -3.81, -7.5], ["Rh", 13.3, -1.89, -7.58], ["Rh", 15.2, 0.0, -7.6], ["Rh", 5.61, -11.42, -5.73], ["Rh", 7.6, -9.39, -5.71], ["Rh", 9.51, -7.59, -5.69], ["Rh", 11.39, -5.71, -5.69], ["Rh", 13.29, -3.81, -5.71], ["Rh", 15.19, -1.9, -5.74], ["Rh", 7.59, -11.4, -3.7], ["Rh", 9.52, -9.46, -3.78], ["Rh", 11.39, -7.59, -3.79], ["Rh", 13.28, -5.72, -3.8], ["Rh", 15.1, -3.82, -3.79], ["Rh", 7.57, -13.29, -1.87], ["Rh", 9.51, -11.38, -1.89], ["Rh", 11.39, -9.48, -1.9], ["Rh", 13.28, -7.6, -1.9], ["Rh", 15.15, -5.74, -1.88], ["Rh", 17.07, -3.8, -1.81], ["Rh", 7.58, -15.19, 0.0], ["Rh", 9.5, -13.28, 0.0], ["Rh", 11.39, -11.37, 0.01], ["Rh", 13.27, -9.48, 0.0], ["Rh", 15.17, -7.61, 0.0], ["Rh", 17.05, -5.74, -0.02], ["Rh", 13.25, -11.36, 1.92], ["Rh", 15.16, -9.49, 1.9], ["Rh", 17.06, -7.58, 1.89], ["Rh", 3.8, -7.58, -7.61], ["Rh", 5.7, -5.69, -7.6], ["Rh", 7.59, -3.8, -7.58], ["Rh", 5.72, -7.56, -5.73], ["Rh", 7.6, -5.69, -5.69], ["Rh", 9.47, -3.81, -5.69], ["Rh", 11.35, -1.92, -5.71], ["Rh", 13.27, 0.01, -5.78], ["Rh", 5.78, -9.46, -3.77], ["Rh", 7.61, -7.57, -3.79], ["Rh", 9.5, -5.7, -3.79], ["Rh", 11.37, -3.81, -3.8], ["Rh", 13.27, -1.99, -3.79], ["Rh", 15.27, 0.02, -3.79], ["Rh", 5.7, -11.43, -1.87], ["Rh", 7.62, -9.47, -1.89], ["Rh", 9.51, -7.58, -1.9], ["Rh", 11.39, -5.7, -1.9], ["Rh", 13.27, -3.81, -1.88], ["Rh", 15.17, -1.9, -1.85], ["Rh", 7.63, -11.41, -0.02], ["Rh", 9.51, -9.48, -0.01], ["Rh", 11.39, -7.58, 0.0], ["Rh", 13.27, -5.7, 0.0], ["Rh", 15.16, -3.81, 0.0], ["Rh", 7.61, -13.29, 1.89], ["Rh", 9.5, -11.4, 1.9], ["Rh", 11.38, -9.48, 1.9], ["Rh", 13.27, -7.59, 1.89], ["Rh", 15.16, -5.71, 1.89], ["Rh", 16.98, -3.8, 1.89], ["Rh", 13.27, -9.48, 3.79], ["Rh", 15.14, -7.57, 3.77], ["Rh", 17.05, -5.72, 3.8], ["Rh", 3.81, -5.69, -5.72], ["Rh", 5.71, -3.8, -5.7], ["Rh", 7.59, -1.9, -5.69], ["Rh", 3.81, -7.5, -3.8], ["Rh", 5.71, -5.68, -3.8], ["Rh", 7.6, -3.8, -3.8], ["Rh", 9.48, -1.91, -3.79], ["Rh", 11.28, 0.0, -3.79], ["Rh", 13.28, 1.99, -3.78], ["Rh", 5.73, -7.54, -1.87], ["Rh", 7.61, -5.67, -1.9], ["Rh", 9.49, -3.8, -1.9], ["Rh", 11.36, -1.93, -1.87], ["Rh", 13.28, 0.01, -1.79], ["Rh", 5.71, -9.49, -0.1], ["Rh", 7.63, -7.55, -0.02], ["Rh", 9.5, -5.68, 0.0], ["Rh", 11.38, -3.81, 0.0], ["Rh", 13.27, -1.91, 0.01], ["Rh", 15.19, 0.01, 0.01], ["Rh", 5.7, -11.48, 1.88], ["Rh", 7.7, -9.48, 1.89], ["Rh", 9.51, -7.57, 1.89], ["Rh", 11.39, -5.69, 1.9], ["Rh", 13.28, -3.8, 1.9], ["Rh", 15.17, -1.9, 1.89], ["Rh", 7.64, -11.41, 3.81], ["Rh", 9.51, -9.49, 3.8], ["Rh", 11.39, -7.58, 3.8], ["Rh", 13.27, -5.69, 3.8], ["Rh", 15.16, -3.8, 3.8], ["Rh", 13.27, -7.58, 5.69], ["Rh", 15.16, -5.69, 5.7], ["Rh", 17.04, -3.83, 5.67], ["Rh", 5.72, -13.26, 3.77], ["Rh", 3.81, -3.79, -3.79], ["Rh", 5.72, -1.91, -3.8], ["Rh", 7.6, -0.01, -3.8], ["Rh", 3.8, -5.68, -1.88], ["Rh", 5.7, -3.79, -1.9], ["Rh", 7.6, -1.91, -1.9], ["Rh", 9.48, -0.01, -1.89], ["Rh", 11.36, 1.92, -1.87], ["Rh", 13.27, 3.79, -1.87], ["Rh", 3.78, -7.55, -0.02], ["Rh", 5.7, -5.67, -0.01], ["Rh", 7.6, -3.79, 0.0], ["Rh", 9.49, -1.91, 0.0], ["Rh", 11.37, -0.01, 0.01], ["Rh", 13.28, 1.91, 0.01], ["Rh", 5.7, -7.49, 1.89], ["Rh", 7.62, -5.67, 1.89], ["Rh", 9.5, -3.79, 1.9], ["Rh", 11.39, -1.9, 1.9], ["Rh", 13.28, -0.01, 1.89], ["Rh", 5.7, -9.5, 3.88], ["Rh", 7.65, -7.56, 3.81], ["Rh", 9.51, -5.68, 3.79], ["Rh", 11.38, -3.79, 3.79], ["Rh", 13.27, -1.91, 3.79], ["Rh", 15.14, -0.03, 3.76], ["Rh", 5.71, -11.4, 5.68], ["Rh", 7.64, -9.52, 5.67], ["Rh", 9.51, -7.59, 5.68], ["Rh", 11.39, -5.68, 5.69], ["Rh", 13.27, -3.79, 5.69], ["Rh", 15.15, -1.91, 5.69], ["Rh", 11.39, -7.6, 7.58], ["Rh", 13.28, -5.68, 7.58], ["Rh", 15.17, -3.81, 7.59], ["Rh", 1.92, -3.77, -1.87], ["Rh", 3.82, -1.9, -1.89], ["Rh", 5.71, -0.02, -1.91], ["Rh", 3.8, -3.79, 0.01], ["Rh", 5.71, -1.9, -0.01], ["Rh", 7.6, -0.01, -0.01], ["Rh", 9.5, 1.87, -0.02], ["Rh", 11.38, 3.8, 0.0], ["Rh", 3.78, -5.7, 1.89], ["Rh", 5.71, -3.79, 1.89], ["Rh", 7.6, -1.89, 1.89], ["Rh", 9.5, -0.01, 1.9], ["Rh", 11.38, 1.88, 1.9], ["Rh", 3.76, -7.58, 3.79], ["Rh", 5.73, -5.69, 3.77], ["Rh", 7.61, -3.78, 3.78], ["Rh", 9.5, -1.89, 3.79], ["Rh", 11.39, -0.01, 3.79], ["Rh", 5.71, -7.59, 5.6], ["Rh", 7.64, -5.66, 5.66], ["Rh", 9.5, -3.78, 5.69], ["Rh", 11.38, -1.9, 5.69], ["Rh", 5.7, -9.59, 7.59], ["Rh", 7.7, -7.59, 7.58], ["Rh", 9.49, -5.67, 7.58], ["Rh", 1.9, -1.9, 0.02], ["Rh", 3.82, -0.03, 0.02], ["Rh", 5.68, 1.87, -0.01], ["Rh", 1.88, -3.8, 1.89], ["Rh", 3.8, -1.89, 1.89], ["Rh", 5.69, 0.0, 1.9], ["Rh", 3.8, -3.79, 3.69], ["Rh", 3.77, -5.77, 5.67], ["Rh", 3.69, -7.61, 7.6], ["Rh", 17.06, -1.93, -11.36]]}, "run_times": ["relaxations with the learned potential PET-MAD, and not DFT, 5 runs (59 to 214 atoms): 27 to 45 s each on 4 vCPUs (AMD EPYC).", "PBEsol relaxation, in VASP, 4 runs (208 to 214 atoms): 2,303 to 5,139 s each on 32 vCPUs (AMD EPYC).", "r²SCAN single point with optical matrix elements, in VASP, 6 runs (208 to 214 atoms): 2,450 to 5,432 s each on 32 vCPUs (AMD EPYC, Intel Xeon).", "PBEsol single point with optical matrix elements, in VASP, 6 runs (208 to 214 atoms): 1,592 to 4,913 s each on 32 vCPUs (AMD EPYC, Intel Xeon).", "LDA single point with optical matrix elements, in VASP, 6 runs (208 to 214 atoms): 1,404 to 4,454 s each on 32 vCPUs (AMD EPYC, Intel Xeon)."]}